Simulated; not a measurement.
{"formula": "CdSe", "space_group": "P4_2/mnm", "property": "electronic permittivity and Born charges", "method": {"name": "HSE06 perturbation theory, with the ions held, on the structure from r²SCAN+rVV10", "program": "dft", "known_error": "In our tests of HSE06 on 19 crystals without moments, the electronic permittivity was typically 2% from the measured one, and at worst 35% too low."}, "notes": ["The indices and the reflectance, at normal incidence, hold well below the gap and above the vibrations, and the polarisability is by Clausius and Mossotti's relation. A single permittivity is a mean over directions, and the single index and the reflectance follow from the mean electronic permittivity. The principal indices are listed lowest first, and the birefringence is their spread.", "Tensors have x along a and y in the plane of a and b, and a Born tensor is that of the atom at its site's listed position, with a row for each direction of the field.", "The structure's stability wasn't tested in HSE06.", "The remaining notes are on the crystal's structure and ground state.", "The gap in r²SCAN+rVV10 is typically 20 to 30% too narrow, by our tests."], "caution": "Some of these results are doubtful; see the notes after them.", "structure": {"cell": {"a": 7.388, "c": 4.371}, "sites": [["Cd", "4f", 0.1769, 0.1769, 0], ["Se", "4g", 0.1857, 0.8143, 0]], "relaxed_in": "r²SCAN+rVV10", "starting_structure": "a calculated one from the Alexandria database"}, "values": {"electronic_permittivity": 5.69, "refractive_index": 2.39, "principal_refractive_indices": [2.372, 2.372, 2.411], "birefringence": 0.039, "reflectance_below_the_gap": 0.167, "electronic_polarisability_Å3_per_formula_unit": 8.68, "electronic_permittivity_tensor": [[5.63, 0, 0], [0, 5.63, 0], [0, 0, 5.81]], "born_charges_e": [{"site": "Cd", "mean": 2.15, "tensor": [[2.13, 0.35, 0], [0.35, 2.13, 0], [0, 0, 2.18]]}, {"site": "Se", "mean": -2.15, "tensor": [[-2.13, 0.4, 0], [0.4, -2.13, 0], [0, 0, -2.18]]}]}, "measured": ["Measured on CdSe (wurtzite, P63mc): electronic permittivity 5.8.", "Measured on CdSe (P63mc): electronic permittivity 6.", "Measured on CdSe (P63mc): electronic permittivity 6.2.", "Measured on CdSe (phase not stated): refractive index 2.55 (below the gap).", "Measured on CdSe (P63mc): refractive index 2.4 (at 4300 nm).", "Measured on CdSe (P63mc): refractive index 2.5 (infrared transparency range).", "Measured on CdSe (P63mc): size of the birefringence 0.0195 (single crystal, at 2600 nm).", "Measured on CdSe (P63mc): size of the birefringence 0.019 (single crystal, positive uniaxial)."], "ground_state": {"method": "r²SCAN+rVV10", "program": "dft", "energy_above_hull_meV_per_atom": 48, "magnetic_order": "none"}, "notes_on_the_results": {"notes": ["The DFT code puts the error of ε∞ from its k-points at 0.11, or 1.9% of its mean, which is within the 5% that we allow.", "Where the gap without exact exchange is narrow or closed, as it is here, HSE06's electronic permittivity can be far off.", "The remaining notes are on the crystal's structure and ground state.", "The crystal lies 48 meV per atom above another structure of this formula, a measured one (COD 9016056) in space group P6_3mc."]}, "run_times": {"this_property": ["HSE06 single point (8 atoms, 45 k-points): 20 s on 16 vCPUs (Intel Xeon).", "HSE06 DFPT permittivity and Born charges with their ground state (8 atoms, 45 k-points, 768-point k-mesh for the field's response in a reduced basis, 12-point k-mesh for the exact exchange in that response): 13 min on 32 vCPUs (Intel Xeon).", "Together these used 7.2 vCPU-hours."]}}